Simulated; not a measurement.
{"material": "amorphous Sc₀.₉Ba₀.₁O₁.₄₅ on 4H-SiC", "family": "amorphous insulators on GaN and silicon carbide", "design": {"channel": "4H-SiC", "host": "Sc", "guest": "Ba", "share": 0.1, "nitrogen": 0}, "what": "band alignment of amorphous Sc₀.₉Ba₀.₁O₁.₄₅ on 4H-SiC(0001)", "method": "The line-up is the mean of 10 stacks in r²SCAN, and the insulator's edges are the median of 6 vibrating cells in dielectric-dependent PBE0. All were quenched with the learned potential PET-MAD. The channel's edges are HSE06's, with spin–orbit coupling. The code is our DFT code, but for the channel's lattice and spin–orbit shift and the permittivity, which are VASP's. The interfaces are abrupt, with no interlayer. A stack has a gap if r²SCAN gives it over 0.3 eV at its one k-point. The others are averaged in, and the barriers are unsound if they are the majority. VASP is version 6.6.1, in our patched build r9 for the channel, and our patched build r10 for the permittivity. Stacks and cells of the glass are tested by their structures, with limits of our own, and those that fail are left out of the means. A stack fails if no chain of bonds leads through its insulator, if it holds a molecule of N₂, or if it partly crystallised. A cell of the glass fails for either of the last two reasons, and also counts as partly crystallised if neighbouring cations' bond-order vectors q₆ overlap by over 0.5 on average. One with a bond between two anions is also run in r²SCAN on 2×2×2 k-points, and fails unless it has a gap of at least 0.5 eV there. Any that fail several tests are counted under only one. The method's own check against measurements was made without these tests. In 2 of the 6 cells of the glass that count, the conduction edge passes over a different number of empty levels in the snapshot than at rest, so its shift with the vibrations is partly a change of level. PET-MAD gives forces in two ways, as the gradient of its energy and by a quicker direct prediction, which needn't agree with it. The glass alone was quenched with the gradient. The stacks, and the glasses in the method's own check against measurements, were quenched with the direct forces. On average, the middles of the stacks' films are 80% as dense as the glass. The optical permittivity is from r²SCAN in VASP.", "check_against_measurements": {"summary": "Barriers for holes were compared with 18 photoemission values from three groups, mostly of simple oxides on GaN. A change of insulator within one group's values was 0.63 eV off, against 1.03 eV for predicting no change, but among the metal oxides alone it was hardly better than predicting no change. Barriers for electrons failed the same check (1.6 eV off, no better than no change), and oxynitrides, the interface's own dipole and the other properties are unchecked.", "properties": {"barrier for holes": {"bar": "missed, with an error in a change of 0.63 eV, where 0.5 was allowed and predicting no change gives 1.03", "least_change_taken_as_resolved": "0.65 eV"}}, "failed": {"barrier for electrons": "an error in a change of 1.63 eV, against a bar of 0.50 and 1.60 for predicting no change"}}, "known_limit": "Against 12 measured cases on GaN and SiC, ten of this method's conduction edges were within about 0.8 eV, as often high as low. MgO's was about 3 eV too low, and that of an oxide of Al and Ti 1.5 eV too high. So a change in the barrier for electrons between insulators was no better than predicting none.", "caveats": ["By our own rule, a cell is partly crystallised if its cations' strongest Bragg peak is over half a perfect crystal's. Glassy ones have 0.15 to 0.4 of it, and some lie between.", "The hybrid's gaps of these glasses can miss those of real films by about 2 eV either way. Silica's is 9.9 eV against a measured 8.9 (Afanas'ev and Stesmans, 2000), and MgO's barriers on GaN are 2.3 eV for holes and 0.1 for electrons, against a measured 1.2 and 2.8 (Supardan and colleagues, 2019)."], "percent_of_stacks_with_a_gap": 100.0, "channel_gap_ev": 3.137, "values": {"electron_barrier_ev": 1.006, "hole_barrier_ev": 1.824, "insulator_gap_ev": 5.967, "density_g_cm3": 3.91, "optical_permittivity": 4.057}, "standard_errors_of_sampling": {"electron_barrier_ev": 0.172, "hole_barrier_ev": 0.166, "insulator_gap_ev": 0.075, "density_g_cm3": 0.02, "optical_permittivity": 0.025}, "tests_of_the_structures": {"stacks": {"calculated": 10, "passed": 10}, "cells_of_the_glass": {"calculated": 6, "passed": 6}}, "definitions": "The barrier for holes is the channel's valence edge less the insulator's, and that for electrons is the insulator's conduction edge less the channel's. By our own rule, the glass's valence edge passes over one filled level for every 20 anions, which in oxides usually puts it 0.2 to 0.7 eV under the highest, and with nitrogen can put it further. Its conduction edge passes over up to as many empty levels that are spread over fewer than ten atoms.", "run_times": ["r²SCAN and HSE06 on the channel's crystal in our DFT code (8 atoms): 8 s on 16 vCPUs (Intel Xeon).", "melt and quench of the insulator on the channel with PET-MAD, 10 runs (278 atoms): 634 to 1,672 s each on 16 vCPUs (AMD EPYC, Intel Xeon).", "r²SCAN relaxation of the stack in our DFT code, 10 runs (374 atoms): 178 to 445 s each on 16 vCPUs (AMD EPYC, Intel Xeon).", "melt, quench and vibrations of the glass with PET-MAD, on its energy's gradient, 6 runs (103 atoms): 3,689 to 4,053 s each on 4 vCPUs (AMD EPYC).", "r²SCAN relaxation of the glass in our DFT code, 6 runs (103 atoms): 90 to 482 s each on 16 vCPUs (AMD EPYC, Intel Xeon).", "levels of the glass in our DFT code, once with HSE06 and twice with dielectric-dependent PBE0, 6 runs (103 atoms): 260 to 535 s each on 16 vCPUs (AMD EPYC, Intel Xeon)."]}